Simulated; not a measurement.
{"formula": "BaSc2Te4", "space_group": "Pnma", "property": "band gap under pressure", "method": {"name": "r²SCAN+rVV10, from cells of slightly less and more volume with the shape and atoms relaxed, at 0 K", "program": "dft", "known_error": "In our tests of r²SCAN on nine mostly stiff crystals without moments, the gap's dE/d ln V was on average 1.0 eV from the measured one and its dE/dP 7 meV per GPa, though a soft crystal's error per GPa can be many times that."}, "notes": ["The slopes leave out spin–orbit coupling, which can change them.", "The remaining notes are on the crystal's structure and ground state.", "Without spin–orbit coupling, a narrow gap in r²SCAN+rVV10 of a compound of Sb, Te, Hg or Tl can be too wide as well as too narrow.", "With spin–orbit coupling a gap in r²SCAN+rVV10 is usually too narrow, so it needn't be nearer the real one than the gap without."], "caution": "The crystal's structure or ground state is in some doubt; see the notes after the results.", "structure": {"cell": {"a": 13.349, "b": 4.284, "c": 15.595}, "sites": [["Ba", "4c", 0.2374, 0.25, 0.1718], ["Sc", "4c", 0.0561, 0.25, 0.3904], ["Sc", "4c", 0.0804, 0.25, 0.9035], ["Te", "4c", 0.0882, 0.25, 0.5738], ["Te", "4c", 0.297, 0.25, 0.8502], ["Te", "4c", 0.3781, 0.25, 0.5264], ["Te", "4c", 0.4716, 0.25, 0.2845]], "relaxed_in": "r²SCAN+rVV10", "starting_structure": "a calculated one from the Materials Project"}, "values": {"gap_slope_with_pressure_meV_per_GPa": -63.0, "gap_slope_with_log_volume_eV": 3.03, "least_direct_gap_slope_with_log_volume_eV": 3.03, "hydrostatic_bulk_modulus_GPa": 48.1}, "ground_state": {"method": "r²SCAN+rVV10", "program": "dft", "energy_above_hull_meV_per_atom": 0, "band_gap_eV": 0.66, "band_gap_with_spin_orbit_eV": 0.44, "magnetic_order": "none"}, "notes_on_the_results": {"notes": ["With 2% less and more volume (steps of 0.02 in ln V), and the shape and atoms relaxed, the pressure changes by +1.00 and −0.92 GPa, which is a bulk modulus of 48.1 GPa. Each 1% of volume changes a by 0.35%, b by 0.35% and c by 0.29%.", "The r²SCAN+rVV10 gap changes by −62 meV when squeezed and by +59 meV when stretched, so dE/d ln V is 3.03 eV and dE/dP is −63.0 meV per GPa.", "The gap stays direct, so the least direct gap has nearly the same slope.", "The remaining notes are on the crystal's structure and ground state.", "The ground state's band edges weren't searched for again with spin–orbit coupling, so its gap with that may be too wide."]}, "run_times": {"this_property": ["r²SCAN+rVV10 relaxation in a fixed cell, 6 runs (28 atoms, 60 k-points): from 29 s to 50 s (both of those: 3 steps) on 16 vCPUs (AMD EPYC), summing to 4.2 min.", "r²SCAN+rVV10 single point with band energies, 3 runs (28 atoms, bands at 21 k-points): from 21 s (28 k-points) to 28 s (24 k-points) on 16 vCPUs (AMD EPYC), summing to 70 s.", "Together these used 86 vCPU-minutes."]}}